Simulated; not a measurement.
{"formula": "AgInO2", "space_group": "R-3m", "property": "an insulator's band gap by Slater's half-occupation idea, a semilocal stand-in for GW", "method": {"name": "the DFT-1/2 method, starting from the crystal as relaxed in r²SCAN", "program": "VASP 6.6.1; Quantum ESPRESSO 7.5 for the free atoms' tabulated potentials", "run_in": "PBEsol-1/2", "in_general": "Ferreira, Marques and Teles's method (2008) adds to PBEsol the change in an atom's potential on losing half an electron, cut off to give the widest gap. It is self-consistent, without spin–orbit coupling. Against Tran and Blaha's measured gaps (2017), ours average 0.3 eV too wide for 32 semiconductors (at worst 1.0), and too narrow for five wide-gap oxides (0.5), seven wide-gap halides (1.0), and copper(I) oxide and halides (0.9). Quantum ESPRESSO's atomic code gives that change in the potential, and VASP the levels. Our own scripts trim the change, add it to the PAW data, choose the shells and radii, and find the band edges.", "caveats": ["Its base functional and its rule for d shells were kept here partly because the alternatives overshot measured gaps further, and this crystal may have been among those compared."]}, "notes": ["In plain PBEsol, the valence top's projection on the atoms' orbitals is 60% Ag d and 33% O p. Half an electron was taken from each of Ag 4d and O 2p."], "structure": {"cell": {"a": 3.284, "c": 18.951}, "sites": [["Ag", "3a", 0, 0, 0], ["In", "3b", 0, 0, 0.5], ["O", "6c", 0, 0, 0.11]], "relaxed_in": "r²SCAN", "starting_structure": "a measured one from the Crystallography Open Database"}, "values": {"band_gap_in_PBEsol-1/2_in_eV": 1.78, "excess_of_the_least_direct_gap_over_the_band_gap_in_PBEsol-1/2_in_eV": 0.65}, "notes_on_the_results": {"notes": ["Band gap in PBEsol-1/2, by VASP, on the structure that r²SCAN gave: 1.78 eV, indirect, from a point near k = (0.14, 0.43, 1) to Γ. The least direct gap is 2.42 eV, at Γ. Here k is in the reciprocal axes of the conventional cell.", "The radii were scanned on a coarser k-mesh, where plain PBEsol gives a gap of 0.26 eV. With Ag 4d's potential cut off at 1.41, 1.65 and 1.93 Å, the gap is 1.75, 1.78 and 1.77 eV, against 0.83 without it, so 1.70 Å was taken, at the peak of a curve through those. With O 2p's potential cut off at 1.14, 1.34 and 1.56 Å, the gap is 1.66, 1.78 and 1.63 eV, against 0.70 without it, so 1.33 Å was taken, at the peak of a curve through those.", "With the correction, the projection is 56% Ag d and 36% O p at the valence top, and 35% In s, 28% Ag d, 24% O s and 11% Ag s at the conduction bottom.", "Band gap in r²SCAN itself, by our DFT code in the ground state: 0.73 eV, indirect, from a point near k = (0.16, 0.42, 1) to Γ."]}, "run_times": {"this_calculation": ["VASP, PBEsol-1/2 ground state and band-edge search, with the coarser runs that choose the correction (4 atoms, 432 k-points): 2.2 min on 16 vCPUs (AMD EPYC)."]}}